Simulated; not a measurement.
{"formula": "La2Ir2Cu", "space_group": "Immm", "property": "optical response and colour of a metal", "method": {"name": "r²SCAN", "program": "dft", "known_error": "In our tests on 21 metals, its reflectance near 633 nm missed the measured one by 4 percentage points in the median, but by 19 to 28 in copper, TiN and AuAl₂, and in an earlier test by 38 in VN."}, "notes": ["The spectrum is that of independent particles, without local fields or spin–orbit coupling. The free electrons' damping isn't calculated, but taken as 0.1 eV. The transitions between bands are smeared by 0.1 eV, and their lifetimes, which would smooth peaks and dips, are left out.", "A reflectance is a flat surface's at normal incidence, and the colour is that of its mirror reflection in daylight. They and ε are means over polarisations. The film is free-standing and has that mean ε, and the sunlight is AM1.5G. The sphere is far smaller than the wavelength, and a value for a range is a mean over photon energy. The dip is the lowest clear local minimum from 390 to 750 nm, and its place is only rough.", "r²SCAN puts the filled d bands of Cu too high, so any transitions from them begin too low, in a true metal by some tenths of an eV. r²SCAN misplaces the f levels of La, so the transitions from or to them are unreliable.", "The lowest plasmon is taken as the first energy at which ε₁ rises through zero with an ε₂ under 2, or under 5 if that zero is sharp. The strongest peak of energy loss can lie far higher. Over 8 eV ε₁ often grazes zero, so the plasmon can be many eV wide, and another zero could have counted. Its energy hasn't been tested against measurement."], "values": {"unscreened_plasma_energy_of_free_electrons_eV": 4.05, "least_unscreened_plasma_energy_over_polarisations_eV": 3.53, "polarisation_of_plasmon_and_onset": "along a", "lowest_plasmon_eV": 12.47, "interband_onset_eV": null, "reflectance_percent": {"450 nm": 48, "550 nm": 47, "633 nm": 50, "650 nm": 50}, "permittivity_at_633_nm": {"ε1": 5.2, "ε2": 20}, "dip_in_reflectance": {"wavelength_nm": 530, "reflectance_percent": 47}, "interband_ε2": {"0.5 eV": 29, "0.75 eV": 40, "1 eV": 29, "1.25 eV": 21, "1.5 eV": 18, "2 eV": 19, "3 eV": 17, "5 eV": 9.2}, "colour_CIELAB": {"L*": 75, "a*": 2, "b*": 0, "C*": 2}, "sunlight_absorbed_by_an_opaque_piece_percent": 47, "daylight_through_a_10_nm_film_percent": 25, "width_of_hyperbolic_range_eV": 0.0, "absorption_of_a_small_sphere_in_water_um2_per_um3": {"400 to 700 nm": 12, "700 to 1350 nm": 5.8}, "mean_interband_ε2_from_800_to_2500_nm": 28}, "structure": {"cell": {"a": 4.317, "b": 5.818, "c": 8.516}, "sites": [["La", "4i", 0, 0, 0.3042], ["Ir", "4g", 0, 0.247, 0], ["Cu", "2b", 0, 0.5, 0.5]], "relaxed_in": "r²SCAN", "starting_structure": "a calculated one from the Alexandria database"}, "ground_state": {"method": "r²SCAN", "program": "dft", "energy_above_hull_meV_per_atom": 32, "magnetic_order": "none"}, "notes_on_the_results": {"notes": ["The free electrons' plasma energy is 4.05 eV (4.7 along a, 3.5 along b and 3.8 along c). The plasmon is given for light polarised along a, where the crystal conducts best. That polarisation's ε₁ first rises through zero at 1.58 eV, but with an ε₂ of 17 that is too damped to count as a plasmon. The lowest zero that is sharp, or has little loss, is the plasmon at 12.47 eV.", "Up to 8 eV, the mean ε₂ of the transitions between bands has a local peak of 41 at 0.8 eV. For light polarised along a, the ε₂ of the transitions between bands is already over 1 at 0.3 eV, the lowest energy that is looked at, so no onset is given. A clear window, in which it stays under 1 just above the plasmon, is looked for only where the plasmon lies under 5 eV.", "At 633 nm, depending on the polarisation, it reflects 52% along a, 53% along b and 46% along c, a contrast of 7 points.", "The absorption of a small sphere of it in water has no strong, clear peak between 0.5 and 5 eV, but rises to 59 μm² per μm³ by 5 eV. The sphere's plasmon needs ε₁ near −3.5 and a small ε₂.", "From 2.92 eV to 3.86 eV, ε₁ is negative for one polarisation and positive for another, and that is the widest of several such stretches. But to count as hyperbolic it has to be larger in size than ε₂ in both, and no such range is 0.05 eV wide. Within that stretch it comes nearest at 3.45 eV, where ε is −1.3 + 12i along a, −4.5 + 16i along b and 6.9 + 25i along c."]}, "run_times": {"this_property": ["r²SCAN single point with independent-particle optics (5 atoms, 576 k-points, 288-point k-mesh for the optics, 104 bands, k·p interpolation between the k-points): 77 s on 4 vCPUs (AMD EPYC)."]}}